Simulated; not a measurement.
{"formula": "Al4(P2S6)3", "space_group": "C2", "property": "point defect", "of": {"defect": "S vacancy", "site": ["S", "4c", 0.0773, 0.0158, 0.7556]}, "method": {"name": "HSE06 supercell at one k-point, with the atoms held where r²SCAN+rVV10 left them after a search in PBEsol, and corrected for its size", "program": "VASP 6.6.1, with our DFT code for the band gap and the permittivities, and pydefect 0.10.1 for the correction", "known_error": "Seven anion vacancies' levels were 0.5 eV from measured ones on average."}, "notes": ["The remaining notes are on the crystal's structure and ground state.", "The gap in r²SCAN+rVV10 is typically 20 to 30% too narrow, by our tests."], "caution": "Some of these results are doubtful; see the notes after them.", "values": {"host_band_gap_eV": 3.21, "stable_charges": null, "transition_levels": [{"charges": "+1/0", "above_valence_band_eV": 0.33, "below_conduction_band_eV": 2.87}, {"charges": "0/-2", "above_valence_band_eV": null, "below_conduction_band_eV": null}]}, "structure": {"cell": {"a": 17.579, "b": 10.152, "c": 6.72, "beta": 106.93}, "sites": [["Al", "2a", 0, 0, 0], ["Al", "2a", 0, 0.3489, 0], ["Al", "4c", 0.1741, 0.5222, 0.0011], ["P", "4c", 0.015, 0.6827, 0.1686], ["P", "4c", 0.1462, 0.1757, 0.8327], ["P", "4c", 0.1881, 0.1874, 0.1693], ["S", "4c", 0.08, 0.8466, 0.2535], ["S", "4c", 0.0773, 0.0158, 0.7556], ["S", "4c", 0.0784, 0.1773, 0.2327], ["S", "4c", 0.0853, 0.5127, 0.2326], ["S", "4c", 0.087, 0.6712, 0.7557], ["S", "4c", 0.0859, 0.3555, 0.7675], ["S", "4c", 0.246, 0.3584, 0.2469], ["S", "4c", 0.2467, 0.1782, 0.7478], ["S", "4c", 0.2485, 0.5214, 0.7483]], "relaxed_in": "r²SCAN+rVV10", "starting_structure": "a calculated one from the Materials Project"}, "ground_state": {"method": "r²SCAN+rVV10", "program": "our DFT code", "energy_above_hull_meV_per_atom": 0, "magnetic_order": "none"}, "notes_on_the_results": {"notes": ["Charges from +2 to −2 were calculated, in a supercell of 56 atoms whose images lie 10.2 Å apart. There, at one mean-value k-point, away from Γ, VASP relaxed 17 defect structures with PBEsol, and then, with r²SCAN+rVV10, the best at each charge that the defect held. A relaxation stops, often at its first step in the second functional, once it is predicted to gain under 4 meV more in the first or 8 meV in the second, and that gain is counted. One that runs out of steps may have up to 50 meV left. The size correction (after Kumagai and Oba) uses a static permittivity of 4.6 to 11.2 by axis. Of three sites it is on the one that is lowest at a charge of 0, by 0.06 and 0.87 eV in PBEsol. Its other charges were started only there, and on another site its levels may differ. Of the nine sites that S has, only three were calculated.", "VASP then ran HSE06 on five of the defect's structures and on the perfect cell, with the atoms held. Those are the states that were stable in r²SCAN or might become so, and the hybrid hasn't tested any other charge. The valence-band top is the perfect cell's highest level, moved by r²SCAN's step from its k-point to the true top, and the gap of 3.2 eV is HSE06's by our DFT code.", "The study in r²SCAN has these doubts. At a charge of −2, but for the move of the conduction-band bottom to HSE06's, electrons are bound hardly more deeply than in the perfect crystal, if at all, and may lie on the host. So that charge isn't counted. Whether a charge more negative than 0 is stable isn't known, since that turns on an energy that this method can't give. The hybrid ran only on its structures, so a level beside a charge of −2 isn't settled here either.", "As the Fermi level rises through the gap, the defect's charge seems to go from +1 to 0, then −2. (+1/0) lies 0.33 eV above the valence-band top and 2.87 eV below the conduction-band bottom. (0/−2) isn't settled, and came out 2.46 eV above the valence-band top and 0.74 eV below the conduction-band bottom. It takes more than one electron at once (negative U), and there the charge −1 lies 0.31 eV higher.", "Counting from the valence-band top, the study from r²SCAN+rVV10's energies, in the same gap, has (+1/0) at 0.48 eV; (0/−2) at 2.47 eV. Not all of that study's levels are settled.", "At a charge of 0, its nearest P (at first 2.00 Å away) moves about 0.25 Å inwards, and its nearest Al (at first 2.42 Å away) moves about 0.4 Å outwards. At a charge of +1, with one unpaired electron and 64% of the atoms' spin on one S and one P, its nearest P (at first 2.00 Å away) moves about 0.05 Å inwards, and its nearest Al (at first 2.42 Å away) moves about 0.4 Å outwards. At a charge of −2, its nearest P (at first 2.00 Å away) moves about 0.15 Å inwards, and its nearest Al (at first 2.42 Å away) moves about 0.3 Å outwards.", "HSE06 often makes so wide a gap too narrow, by a few tenths of an eV or, in the widest, by over 2 eV, so levels may lie further from one edge or both than is given, and one just inside the true gap may be missed."]}, "run_times": {"this_property": ["Our DFT code, r²SCAN single point (28 atoms, 24 k-points): 21 s on 4 vCPUs (AMD EPYC).", "Our DFT code, r²SCAN single point (28 atoms, 60 k-points): 12 s on 16 vCPUs (AMD EPYC).", "Our DFT code, r²SCAN single point with band energies, 3 runs (28 atoms): from 12 s (24 k-points, bands at 17 k-points) to 31 s (24 k-points, bands at 67 k-points) on 16 vCPUs (AMD EPYC), summing to 55 s.", "Our DFT code, HSE06 single point with band energies (28 atoms, 30 k-points, bands at 3 k-points): 3.5 min on 32 vCPUs (AMD EPYC).", "Our DFT code, r²SCAN DFPT Γ-point phonons, permittivity and Born charges with their ground state (28 atoms, 32 k-points, further k-points of its own for the field's response): 3.2 min on 16 vCPUs (AMD EPYC).", "pydefect, finite-size charge corrections, 20 runs: 2 to 3 s each on 4 vCPUs, summing to 47 s.", "Its runs, timed or not, include those on the perfect crystal, and the semilocal search for the defect's structures."]}}